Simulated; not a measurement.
{"film": "amorphous In–Ga–Zn oxide (In:Ga:Zn = 1:4:1)", "defect": "one H in an oxygen vacancy", "method": "Plane-wave PAW DFT in VASP 6.6.1, with the potentials In_d, Ga_d_GW, Zn, O and H, at 450 eV, in a periodic amorphous cell of about 72 metal atoms, made self-consistent at the one k-point (¼, ¼, ¼). Each run begins with a rough one in PBEsol, which in a charged cell gives a BRMIX warning, as it starts from neutral atoms. Every run is a single point at a structure that r²SCAN relaxed in our DFT code, in a cell that a learned potential had quenched. A defect's structure is a minimum from a search about one site. It needn't be the lowest there, nor its charge the stable one. The cell has one defect for about 100 O, and a uniform background cancels any charge. Its O are matched to the perfect film's by the least movement, which also names any vacant site, and a distance from the defect is from the nearest of that site and its H. r²SCAN and LAK are meta-GGAs, and HSE06 is a screened hybrid. A hyperfine coupling, as ESR or ENDOR sees it, is between the cell's one unpaired electron and a nucleus, with the atoms at rest, scalar relativity and no spin–orbit coupling. It has an isotropic (Fermi contact) part and a dipolar one, and its principal values include both. The core's polarisation is included for O, and left out for the metals. The nuclear g-factors are 5.586 for ¹H, −0.758 for ¹⁷O, 1.231 for ¹¹⁵In, 1.344 for ⁶⁹Ga and 0.350 for ⁶⁷Zn, from PySCF's table. An atom's spin is that within its own sphere, so the atoms' spins add up to less than one, and H's small sphere holds only about 37% of a neutral H atom's. The spread is the share of the atoms over which the spin lies, by the participation ratio of their spins' sizes. The pattern's standard deviation is that in field of all the ESR lines together, resolved splittings included, from the couplings of all the cell's In, Ga and H, taken as those isotopes, over all directions, at a g of 2 and in a much greater field. It isn't one line's width, and where one nucleus gives most of it, ESR may see separate lines. In, Ga and Zn count as bonded to O within 2.65, 2.35 and 2.5 Å, and to H within 2.45, 2.2 and 2.25, and H to O within 1.3.", "film's_making": "The film is modelled by 8 cubic, periodic and stoichiometric cells of 174 atoms, with no surface and no hydrogen of their own. A learned potential cooled each from a melt, at 10 K/ps from 1,900 to 700 K, at no pressure. r²SCAN relaxed the cells to zero pressure, though a cube keeps a shear stress of about 1 GPa, and aged them: it put a vacancy (neutral, and +2) or a proton at each O, or a hydride beside each metal atom, relaxed, undid that and relaxed again, and kept any form that was over 0.04 eV lower with no O–O or metal–metal bond. A wider search can still find lower ones. A sputtered or ALD film isn't made so, and its structure may differ.", "known_errors": "Such a form is almost never the stable one, and many sites have none. Of about 2,100, 99% lay over the mean of the two neighbouring charges in HSE06, and a neutral H atom by 1.7 to 3.2 eV. In eight small radicals in r²SCAN, each element's largest principal values were on average within 3% of those of PySCF with all electrons. In another, whose spin lies in a p orbital of O, r²SCAN's isotropic part there was 50% too large, and HSE06's 4%. At a Zn with spin in its d shell, the core's term that is left out can exceed the isotropic coupling. In six defects' cells in r²SCAN, four k-points moved the largest isotropic coupling by at most 3%, though in three the gap closed, so a larger cell, which wasn't tried, might not hold the electron so. LAK's and HSE06's values are at r²SCAN's structure, and would differ at their own. No second code has repeated a film.", "lab_check": "Against the largest principal values at ten nuclei, of interstitial Zn in ZnSe, H in CaF₂, muonium in MgO and the radicals ZnH, GaO and InO, HSE06's median miss was 5%, with eight within 30%, which passes our bars of 15% and three quarters. r²SCAN's was 5%, and LAK's 6%. But the only Ga and In among them, in GaO and InO, were 46 and 68% too small in HSE06, 30 and 44% in r²SCAN, and 10 and 12% in LAK. We found no measured coupling of a vacancy, or in a film.", "series": "Hyperfine couplings: single H atoms in oxygen vacancies in amorphous In–Ga–Zn oxide (In:Ga:Zn = 1:4:1)", "cell": {"name": "cell 7, site 89", "atoms_with_no_defect": "In12 Ga48 Zn12 O102", "side_Å": 12.89, "film's_density_g/cm³": 5.53}, "charge": "0", "hydrogen_is": "H on metal", "metals_about_the_vacant_site_in_the_perfect_film": "Ga2", "atoms_within_4_Å_of_the_defect_or_described_below,_by_their_numbers_in_this_cell,_xyz_in_Å": "the vacant site: 0.24 -0.16 -0.04; H 173: 0.00 0.00 0.00; Ga 30: -0.80 1.01 0.88; O 117: 2.21 -0.43 -1.00; Ga 25: 0.33 -2.25 1.33; O 96: -2.61 0.23 0.24; Zn 61: 1.20 -1.98 -1.77; O 105: 0.74 1.73 1.93; O 131: 1.76 -1.25 1.97; Ga 57: 1.63 1.03 -2.17; Zn 70: -2.30 -1.15 -1.22; O 149: -1.46 -2.36 0.60; O 110: -1.38 2.66 0.15; O 86: 0.81 -3.25 -0.27; O 103: -1.62 0.75 2.63; O 135: 0.79 -0.38 -3.17; O 146: -2.12 0.45 -2.49; O 91: -1.08 -2.44 -2.11; Ga 54: 3.59 0.42 -0.09; O 142: 2.64 2.13 -0.94; O 112: 0.17 2.19 -2.86; In 2: 2.05 2.95 0.87; In 7: -3.04 1.90 -0.99; O 75: -0.59 -2.17 3.02; In 3: 2.24 0.54 3.08; Ga 31: -1.01 -3.70 -0.73; Ga 33: -0.75 0.76 -3.68; O 80: 3.41 1.34 1.53; Ga 51: -0.90 -0.55 3.77; Ga 41: -3.57 0.05 1.79; Ga 55: 4.77 0.16 -2.49; Ga 59: -5.20 -1.11 -2.63; Zn 62: 3.02 1.63 -5.21; O 107: 5.59 1.19 -0.04", "about_this_form": ["A wider search in r²SCAN has since found a lower form at this site and charge."], "electrons": "one more than O²⁻, OH⁻, H⁻ and H₂ need", "spin's_spread": {"r²SCAN": 0.037, "LAK": 0.036, "HSE06": 0.034}, "atom_with_the_most_spin_in_its_sphere": {"r²SCAN": "Ga 55", "LAK": "Ga 55", "HSE06": "Ga 55"}, "nuclei,_which_are_any_H_and_the_atoms_with_the_most_spin_or_contact_density": [{"nucleus": "¹H of atom 173", "neighbours_(and_how_many_O_each_metal_has)": "Ga at 1.57 Å (4 O); nearest O at 2.47 and 2.63 Å", "spin_in_s,_p_and_d": {"r²SCAN": "0.002 0.000 0.000", "LAK": "0.002 0.000 0.000", "HSE06": "0.002 0.000 0.000"}, "isotropic_coupling_MHz": {"r²SCAN": 9.0, "LAK": 7.2, "HSE06": 6.4}, "principal_values_MHz": {"r²SCAN": [7.3, 7.6, 12.0], "LAK": [5.5, 5.7, 10.2], "HSE06": [4.8, 5.0, 9.3]}}, {"nucleus": "⁶⁹Ga of atom 55", "neighbours": "O at 1.89, 1.93, 1.98 and 2.18 Å; nearest metal Ga at 2.68 Å", "from_the_defect_Å": 5.16, "in_the_perfect_film": "O at 1.88, 1.92, 1.93, 1.97 and 2.15 Å; nearest metal Ga at 2.77 Å", "moved_from_there_Å": 0.19, "spin_in_s,_p_and_d": {"r²SCAN": "0.137 0.094 0.005", "LAK": "0.143 0.097 0.003", "HSE06": "0.144 0.096 0.008"}, "isotropic_coupling_MHz": {"r²SCAN": 2707, "LAK": 2848, "HSE06": 2812}, "principal_values_MHz": {"r²SCAN": [2649, 2652, 2820], "LAK": [2783, 2788, 2972], "HSE06": [2751, 2754, 2931]}}, {"nucleus": "¹⁷O of atom 117", "neighbours_(and_how_many_O_each_metal_has)": "Ga at 1.86 Å (5 O), Ga at 1.96 Å (5 O), Zn at 2.00 Å (5 O)", "from_the_defect_Å": 2.21, "in_the_perfect_film": "Ga at 1.80 Å (4 O), Ga at 1.88 Å (5 O), Ga at 2.18 Å (5 O)", "moved_from_there_Å": 1.0, "spin_in_s,_p_and_d": {"r²SCAN": "0.008 0.119 0.000", "LAK": "0.009 0.124 0.000", "HSE06": "0.009 0.114 0.000"}, "isotropic_coupling_MHz": {"r²SCAN": -74, "LAK": -78, "HSE06": -72}, "principal_values_MHz": {"r²SCAN": [-49, -50, -121], "LAK": [-55, -56, -124], "HSE06": [-48, -50, -119]}}, {"nucleus": "¹⁷O of atom 107", "neighbours_(and_how_many_O_each_metal_has)": "Ga at 1.86 Å (4 O), Zn at 2.05 Å (4 O), Zn at 2.10 Å (5 O), Ga at 2.14 Å (5 O)", "from_the_defect_Å": 5.52, "in_the_perfect_film": "Ga at 1.79 Å (4 O), Zn at 1.93 Å (4 O), Zn at 1.95 Å (5 O)", "moved_from_there_Å": 0.34, "spin_in_s,_p_and_d": {"r²SCAN": "0.007 0.070 0.000", "LAK": "0.007 0.070 0.000", "HSE06": "0.007 0.070 0.000"}, "isotropic_coupling_MHz": {"r²SCAN": -61.2, "LAK": -62.7, "HSE06": -62.9}, "principal_values_MHz": {"r²SCAN": [-47.1, -47.2, -89.3], "LAK": [-49.4, -49.5, -89.3], "HSE06": [-48.4, -48.6, -91.6]}}, {"nucleus": "⁶⁹Ga of atom 54", "neighbours": "O at 1.86, 1.88, 2.14, 2.14 and 2.33 Å; nearest metal Ga at 2.68 Å", "from_the_defect_Å": 3.41, "in_the_perfect_film": "O at 1.80, 1.88, 1.91 and 1.94 Å; nearest metal In at 3.04 Å", "moved_from_there_Å": 1.09, "spin_in_s,_p_and_d": {"r²SCAN": "0.030 0.027 0.015", "LAK": "0.028 0.026 0.014", "HSE06": "0.033 0.030 0.016"}, "isotropic_coupling_MHz": {"r²SCAN": 594, "LAK": 539, "HSE06": 626}, "principal_values_MHz": {"r²SCAN": [568, 573, 640], "LAK": [511, 516, 591], "HSE06": [598, 603, 676]}}, {"nucleus": "⁶⁹Ga of atom 59", "neighbours": "O at 1.86, 1.88, 1.88, 2.10 and 2.12 Å; nearest metal Ga at 2.88 Å", "from_the_defect_Å": 5.93, "in_the_perfect_film": "O at 1.86, 1.89, 1.90, 2.09 and 2.12 Å; nearest metal Ga at 2.90 Å", "moved_from_there_Å": 0.1, "spin_in_s,_p_and_d": {"r²SCAN": "0.004 0.003 0.001", "LAK": "0.004 0.003 0.001", "HSE06": "0.003 0.003 0.001"}, "isotropic_coupling_MHz": {"r²SCAN": 73.1, "LAK": 68.0, "HSE06": 63.1}, "principal_values_MHz": {"r²SCAN": [70.4, 70.8, 78.0], "LAK": [65.3, 65.5, 73.4], "HSE06": [60.5, 60.8, 68.1]}}, {"nucleus": "⁶⁷Zn of atom 62", "neighbours": "O at 1.91, 1.95, 1.95 and 1.99 Å; nearest metal Zn at 2.86 Å", "from_the_defect_Å": 6.14, "in_the_perfect_film": "O at 1.88, 1.96, 1.96 and 1.97 Å; nearest metal Zn at 2.86 Å", "moved_from_there_Å": 0.03, "spin_in_s,_p_and_d": {"r²SCAN": "0.002 0.002 0.002", "LAK": "0.002 0.002 0.002", "HSE06": "0.002 0.002 0.001"}, "isotropic_coupling_MHz": {"r²SCAN": 10.9, "LAK": 9.7, "HSE06": 9.4}, "principal_values_MHz": {"r²SCAN": [10.2, 10.4, 12.2], "LAK": [9.0, 9.2, 11.0], "HSE06": [8.8, 9.0, 10.5]}}], "ESR_pattern's_standard_deviation_mT": {"whole": {"r²SCAN": 110.9, "LAK": 115.9, "HSE06": 115.2}, "without_the_nucleus_that_adds_most": {"r²SCAN": 24.4, "LAK": 22.1, "HSE06": 25.4}}, "run_times": ["r²SCAN single point with spin, and hyperfine couplings, in VASP (174 atoms): 1,524 s on 16 vCPUs (Intel Xeon).", "LAK single point with spin, and hyperfine couplings, in VASP (174 atoms): 1,885 s on 16 vCPUs (Intel Xeon).", "HSE06 single point with spin, and hyperfine couplings, in VASP (174 atoms): 3,476 s on 32 vCPUs (Intel Xeon)."]}